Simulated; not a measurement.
{"formula": "KPdUSe3", "space_group": "Cmcm", "property": "effective masses", "method": {"name": "r²SCAN+rVV10 without spin–orbit coupling or phonons, as the bare bands' conductivity masses, averaged over each edge's carriers at 300 K", "program": "The DFT code and BoltzTraP2 26.3.1", "known_error": "We have no test on magnets or on f bands, whose masses depend strongly on the functional."}, "notes": ["A carrier's mass is the harmonic mean over directions.", "The distance to the next band is the least at one k-point, among the states within 0.1 eV of the edge.", "The moments are held in their order, which a real crystal may have lost at 300 K. Another order, even of nearly the same energy, can halve or double a heavy mass.", "In reality an actinide's 5f bands are much changed by spin–orbit coupling and by correlation, which are left out, so the figures for any edge that is made of them are only a rough guide.", "The remaining notes are on the crystal's structure and ground state.", "A partly filled 5f shell has several states in r²SCAN, and a calculation can end in one that is up to 0.1 eV per atom above the lowest, with another gap and another ranking of the magnetic orders.", "The ground state's moments on uranium are the spins alone, without the orbital moments that spin–orbit coupling brings. The real moments on uranium, and their order, may be quite different, or they may vanish.", "r²SCAN puts the filled 5f levels of uranium too high and the empty ones too low, so the real gap may be much wider than r²SCAN's.", "r²SCAN+rVV10 can choose the wrong magnetic order, or give one to a crystal that really has none."], "caution": "Some of these results are doubtful; see the notes after them.", "structure": {"cell": {"a": 4.1, "b": 14.202, "c": 10.522}, "sites": [["K", "4c", 0, 0.2521, 0.25], ["Pd", "4c", 0, 0.5383, 0.25], ["U", "4a", 0, 0, 0], ["Se", "4c", 0, 0.9325, 0.25], ["Se", "8f", 0, 0.3679, 0.5472]], "relaxed_in": "r²SCAN+rVV10", "starting_structure": "a calculated one from the Open Quantum Materials Database"}, "values": {"electron_mass_mₑ": 3.0, "electron_masses_by_direction_mₑ": {"along a": 1.3, "along c": 6.3, "along b": 17}, "electron_density_of_states_mass_mₑ": 6.1, "effective_density_of_conduction_states_at_300_K_per_cm3": 3.8e+20, "distance_to_the_next_conduction_band_of_its_spin_eV": 0.0, "hole_mass_mₑ": 2.8, "hole_masses_by_direction_mₑ": {"along a": 1.8, "along c": 2.1, "along b": 19}, "hole_density_of_states_mass_mₑ": 6.7, "effective_density_of_valence_states_at_300_K_per_cm3": 4.4e+20, "distance_to_the_next_valence_band_of_its_spin_eV": 0.0}, "ground_state": {"method": "r²SCAN+rVV10", "program": "dft", "energy_above_hull_meV_per_atom": 0, "magnetic_order": "antiferromagnetic"}, "notes_on_the_results": {"notes": ["The gap of these bands, 0.34 eV, is well under HSE06's, 0.66, so their edges may be other states than the real ones, or have other shapes.", "The magnetic cell is twice as large as the crystal's primitive cell. That folds the bands, so the next band can be the same one, brought from another wavevector.", "The remaining notes are on the crystal's structure and ground state.", "The ground state's band edges weren't searched for again with spin–orbit coupling, so its gap with that may be too wide."]}, "run_times": {"this_property": ["r²SCAN+rVV10 single point with band energies, 7 runs (24 atoms, 96 k-points, spin-polarised): from 98 s (bands at 158 k-points) to 7.7 min (bands at 320 k-points) on 16 vCPUs, summing to 29 min.", "BoltzTraP2, band interpolation and Boltzmann transport (24 atoms, 24 bands, 639 irreducible k-points): 26 s on 4 vCPUs (AMD EPYC).", "Together these used 7.8 vCPU-hours."]}}